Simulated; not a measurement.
{"material": "amorphous Ge₄₅Te₅₅", "family": "selector and phase-change alloys", "design": {"base": "Te", "second": "Ge", "second_percent": 45, "third": null, "third_percent": 0, "fourth": null, "fourth_percent": 0}, "nominal_atomic_percent": {"Ge": 45.0, "Te": 55.0}, "method": "One cell of this glass, which learned potentials quenched from the melt and DFT then relaxed. One cell's values scatter about the glass's. The melts were cooled under a load, which was chosen to bring six trial glasses near their measured densities. So fast a quench leaves more disorder than a real glass has, and the composition may really crystallise or unmix. The cells were relaxed in r²SCAN+rVV10 at one k-point, without spin, first by VASP and then more tightly by our DFT code, which moved this cell's atoms by up to 0.05 Å. The density, the neighbours, the spectrum and HSE06's levels are our DFT code's, of the cells as it left them. The moduli, the formation energy and any dielectric constant are VASP's, of the cells as VASP had left them. A cell counts as relaxed if no force is over 0.15 eV/Å. A learned potential proposes how the ions follow a strain or a field, and directions in which it slides are pinned. That can leave one cell's modulus a fifth too high. The moduli are Voigt's averages, an upper bound. Neighbours are counted within 0.4 Å of the sum of their covalent radii but not across four-membered rings, and their means are over the atoms. The mean bond length averages each kind of bond's median. The formation energy is from the elements' crystals and molecules, whose runs had their own cutoff and k-meshes, with no correction. The electrons' responses are plain r²SCAN's. The spectrum is our DFT code's, of independent electrons on a 2×2×2 mesh, with the empty bands raised by HSE06's shift. Tauc's line is fitted where α is 100,000 to 400,000 per cm. The index is at 1550 nm, from that spectrum alone. The index leaves out the defects' absorption, below the Tauc gap or under 0.25 eV in r²SCAN. A nearly gapless cell's index can be a fifth from the others'. In plain r²SCAN this cell's gap is 0.25 eV at Γ, but 0.02 eV on the spectrum's mesh, so a gap at Γ overstates its band gap.", "check_against_measurements": {"summary": "Against measurements on chalcogenide films and glasses, this method's mean error, and its root-mean-square error in a change, were: density 3% low and 4% (32 cases, and 1 with no value); Young's modulus 14% low and 20% (32 cases); index 7% high and 11% (18 cases); dielectric constant κ 4% high and 24% (8 cases, and 2 with no value); Tauc gap 22% low and 29% (27 cases). Over amorphous materials of all sorts, they were 1% high and 2% for 50 bond lengths, and 1% high and 13% for 53 coordination numbers. Between like materials the Tauc gap did no better than predicting no change. There were too few cases to judge dielectric constant κ. No formation energy or thermal conductivity was compared. The check didn't have our DFT code's relaxation, spectra and levels, so the errors with those are untested.", "properties": {"density": {"bar": "met", "least_change_taken_as_resolved": "10%"}, "Young's modulus": {"bar": "missed, with an error in a change of 20%, against a bar of 13% and 44% for predicting no change", "least_change_taken_as_resolved": "22%"}, "refractive index": {"bar": "missed, with an error in a change of 11%, against a bar of 3.5% and 22% for predicting no change", "least_change_taken_as_resolved": "13%"}, "mean bond length": {"bar": "missed, with an error in a change of 2.7% among films, against a bar of 2% and 22% for predicting no change", "least_change_taken_as_resolved": "4%"}, "mean coordination number": {"bar": "missed, with an error in a change of 13% (15% among films), against a bar of 10% and 69% for predicting no change", "least_change_taken_as_resolved": "17%"}}, "failed": {"Tauc gap, between like materials": "an error in a change of 29%, against a bar of 9% and 24% for predicting no change"}}, "atoms_in_the_cell": {"Ge": 45, "Te": 55}, "density_g_per_cm3": 5.602, "youngs_modulus_gpa": null, "mean_coordination": 2.9, "mean_bond_length_angstrom": 2.732, "formation_energy_ev_per_atom": 0.057, "refractive_index": 4.646, "bulk_modulus_gpa": null, "shear_modulus_gpa": null, "hse06_gap_between_levels_at_gamma_ev": 0.353, "failures": ["It gave no response to a field. As VASP had left it, its gap in r²SCAN is under 0.25 eV, which is too narrow for a finite field."], "structure_from_the_learned_potential": {"cubic_cell_side_angstrom": 14.404, "positions_angstrom": {"Ge": [[5.378, 9.459, 12.581], [8.803, 4.459, 4.662], [11.618, 6.484, 6.322], [14.305, 1.163, 13.619], [13.307, 11.189, 7.451], [1.499, 4.184, 5.391], [0.638, 7.647, 6.613], [5.297, 9.279, 5.003], [4.199, 7.126, 1.933], [2.445, 12.007, 13.87], [10.135, 10.86, 9.414], [10.209, 9.084, 1.815], [12.667, 0.871, 8.731], [6.473, 13.637, 11.01], [10.75, 0.469, 3.321], [11.37, 6.135, 13.654], [3.126, 6.412, 12.943], [8.33, 12.411, 2.253], [4.338, 3.63, 0.116], [1.48, 9.151, 1.169], [3.552, 13.758, 0.98], [8.951, 3.288, 0.639], [3.454, 10.56, 3.853], [7.977, 5.356, 12.128], [13.918, 12.309, 11.457], [11.04, 3.1, 11.329], [6.73, 2.648, 9.175], [6.268, 5.057, 4.93], [3.893, 2.074, 3.652], [10.023, 1.526, 6.776], [9.172, 10.166, 12.87], [11.867, 12.911, 0.324], [5.582, 2.061, 13.006], [5.67, 14.058, 6.269], [1.14, 7.048, 14.273], [13.806, 4.331, 7.97], [2.775, 1.685, 7.677], [5.883, 11.027, 8.302], [8.017, 9.636, 9.051], [2.203, 11.366, 5.915], [12.321, 5.796, 2.398], [0.088, 3.897, 13.289], [6.55, 6.313, 7.226], [9.676, 9.987, 5.49], [6.78, 0.325, 2.4]], "Te": [[2.1, 4.646, 7.89], [11.449, 9.282, 13.76], [9.306, 12.354, 11.461], [13.325, 6.875, 8.65], [3.521, 4.875, 3.923], [7.587, 10.399, 0.488], [4.723, 11.596, 10.916], [13.676, 0.119, 1.61], [10.567, 12.061, 7.116], [9.515, 4.051, 7.194], [7.263, 13.441, 8.416], [12.536, 1.234, 6.146], [10.504, 3.176, 3.074], [4.044, 9.701, 0.76], [0.742, 4.947, 1.349], [12.779, 8.864, 5.513], [0.363, 11.559, 1.119], [5.995, 5.266, 9.592], [10.118, 0.683, 9.276], [1.976, 8.299, 3.64], [8.866, 7.692, 7.52], [13.337, 4.844, 4.832], [1.763, 14.119, 12.338], [11.683, 3.288, 13.981], [14.356, 12.356, 5.127], [7.118, 11.082, 5.446], [6.329, 3.053, 2.131], [13.915, 6.619, 12.311], [7.846, 8.415, 11.384], [1.522, 1.552, 5.217], [9.601, 0.008, 0.844], [3.324, 8.201, 11.042], [8.508, 0.351, 4.952], [13.668, 2.841, 10.273], [3.443, 13.102, 7.529], [10.531, 5.772, 11.01], [2.63, 4.067, 12.014], [5.262, 2.36, 6.712], [12.399, 10.008, 10.274], [10.017, 6.703, 3.956], [8.741, 6.006, 0.407], [6.473, 7.475, 3.44], [8.07, 2.554, 12.27], [12.885, 8.464, 2.615], [5.92, 14.071, 14.162], [1.493, 9.851, 7.978], [4.545, 13.558, 3.49], [4.678, 1.398, 10.581], [1.268, 9.88, 11.993], [5.559, 6.282, 13.889], [10.698, 11.449, 3.157], [12.251, 14.316, 12.342], [14.363, 13.301, 8.97], [2.554, 1.792, 1.234], [4.639, 8.116, 7.264]]}}, "structure_relaxed_by_dft": {"cubic_cell_side_angstrom": 14.501, "positions_angstrom": {"Ge": [[5.388, 9.634, 12.66], [8.601, 4.082, 4.666], [11.667, 5.601, 6.042], [14.442, 1.232, 13.592], [13.425, 11.244, 7.451], [1.358, 4.437, 5.748], [0.855, 7.507, 6.586], [5.501, 9.411, 5.061], [4.173, 7.228, 1.951], [2.52, 12.26, 14.145], [10.136, 10.881, 9.426], [10.298, 9.002, 1.989], [12.744, 0.86, 8.855], [6.44, 13.725, 11.066], [10.951, 0.318, 3.388], [11.518, 6.125, 13.656], [3.31, 6.46, 12.969], [8.393, 12.432, 2.367], [4.503, 3.724, 0.252], [1.613, 9.348, 1.346], [3.442, 14.062, 1.136], [9.06, 3.351, 0.491], [3.586, 10.56, 3.933], [8.087, 5.5, 12.1], [13.913, 12.22, 11.512], [11.011, 3.232, 11.258], [6.712, 2.638, 9.206], [6.193, 5.243, 5.032], [3.858, 2.286, 3.753], [10.095, 1.39, 6.854], [9.205, 10.287, 13.047], [11.992, 13.102, 0.319], [5.598, 2.091, 13.137], [5.591, 14.134, 6.322], [1.455, 7.343, 14.355], [14.098, 4.474, 7.999], [2.739, 1.796, 7.811], [5.966, 11.074, 8.326], [7.987, 9.647, 9.129], [2.167, 11.625, 5.832], [12.634, 5.895, 1.764], [0.066, 3.879, 13.117], [6.479, 6.425, 7.337], [9.811, 9.98, 5.499], [6.751, 0.323, 2.417]], "Te": [[2.341, 4.644, 8.266], [11.407, 9.398, 14.025], [9.387, 12.384, 11.492], [13.633, 7.057, 8.705], [3.583, 5.026, 4.232], [7.576, 10.597, 0.494], [4.726, 11.613, 10.863], [13.808, 0.31, 1.497], [10.71, 12.069, 7.116], [9.197, 3.782, 7.279], [7.266, 13.552, 8.465], [12.664, 1.384, 6.286], [10.673, 3.046, 3.024], [4.211, 9.959, 1.217], [0.701, 5.205, 1.147], [12.831, 8.135, 5.787], [0.378, 11.648, 1.152], [5.981, 5.263, 9.657], [10.163, 0.49, 9.318], [1.994, 8.359, 3.769], [8.809, 7.68, 7.63], [13.06, 4.285, 3.985], [1.777, 14.184, 12.465], [11.687, 3.338, 13.931], [14.291, 12.204, 5.018], [7.326, 11.191, 5.549], [6.394, 3.102, 2.178], [14.294, 7.776, 12.402], [7.736, 8.565, 11.563], [1.546, 1.748, 5.354], [9.63, 14.482, 0.986], [3.69, 8.115, 10.971], [8.664, 0.277, 4.958], [13.652, 2.993, 10.303], [3.349, 13.277, 7.554], [10.632, 5.905, 10.969], [2.649, 4.133, 12.092], [5.246, 2.347, 6.848], [12.377, 10.03, 10.318], [9.736, 6.458, 4.392], [9.049, 6.088, 0.279], [6.47, 7.529, 3.447], [8.114, 2.575, 12.419], [12.947, 8.388, 2.788], [5.817, 14.207, 14.35], [1.568, 9.896, 7.764], [4.424, 13.652, 3.552], [4.672, 1.398, 10.753], [1.504, 9.877, 11.759], [5.664, 6.416, 14.088], [10.778, 11.438, 3.232], [12.373, 14.424, 12.409], [14.438, 13.322, 9.048], [2.542, 2.036, 1.336], [4.621, 8.309, 7.283]]}}, "structure_as_vasp_had_left_it": {"cubic_cell_side_angstrom": 14.515, "positions_angstrom": {"Ge": [[5.396, 9.635, 12.684], [8.638, 4.119, 4.695], [11.697, 5.609, 6.059], [14.441, 1.232, 13.612], [13.444, 11.244, 7.478], [1.356, 4.414, 5.745], [0.893, 7.506, 6.595], [5.521, 9.415, 5.057], [4.179, 7.237, 1.933], [2.51, 12.263, 14.156], [10.144, 10.898, 9.441], [10.318, 9.022, 1.993], [12.754, 0.859, 8.862], [6.44, 13.742, 11.077], [10.949, 0.332, 3.387], [11.534, 6.146, 13.677], [3.311, 6.463, 12.977], [8.4, 12.444, 2.389], [4.472, 3.738, 0.255], [1.598, 9.359, 1.351], [3.439, 14.065, 1.134], [9.054, 3.366, 0.483], [3.596, 10.566, 3.939], [8.099, 5.533, 12.101], [13.938, 12.242, 11.534], [11.002, 3.25, 11.263], [6.719, 2.641, 9.216], [6.199, 5.226, 5.008], [3.861, 2.276, 3.757], [10.107, 1.384, 6.859], [9.215, 10.304, 13.07], [11.982, 13.103, 0.32], [5.588, 2.101, 13.158], [5.601, 14.137, 6.317], [1.455, 7.35, 14.371], [14.111, 4.47, 8.005], [2.757, 1.785, 7.818], [5.962, 11.084, 8.341], [7.996, 9.66, 9.135], [2.175, 11.624, 5.841], [12.643, 5.906, 1.77], [0.054, 3.883, 13.128], [6.516, 6.421, 7.323], [9.838, 9.988, 5.511], [6.753, 0.322, 2.408]], "Te": [[2.344, 4.641, 8.27], [11.425, 9.411, 14.037], [9.385, 12.404, 11.51], [13.656, 7.063, 8.711], [3.574, 5.025, 4.229], [7.584, 10.601, 0.508], [4.725, 11.623, 10.88], [13.804, 0.299, 1.506], [10.731, 12.085, 7.127], [9.219, 3.781, 7.306], [7.274, 13.565, 8.47], [12.678, 1.377, 6.286], [10.661, 3.074, 3.025], [4.204, 9.973, 1.211], [0.695, 5.203, 1.144], [12.869, 8.141, 5.816], [0.362, 11.67, 1.161], [5.992, 5.276, 9.652], [10.169, 0.487, 9.328], [2.001, 8.358, 3.773], [8.844, 7.7, 7.634], [13.075, 4.282, 3.993], [1.766, 14.2, 12.48], [11.687, 3.345, 13.944], [14.31, 12.197, 5.029], [7.346, 11.201, 5.548], [6.386, 3.098, 2.182], [14.301, 7.781, 12.414], [7.755, 8.579, 11.575], [1.544, 1.724, 5.364], [9.622, 14.506, 0.986], [3.695, 8.12, 10.977], [8.655, 0.295, 4.96], [13.652, 2.999, 10.316], [3.357, 13.282, 7.565], [10.661, 5.936, 10.982], [2.642, 4.135, 12.097], [5.262, 2.345, 6.839], [12.385, 10.041, 10.333], [9.771, 6.491, 4.403], [9.055, 6.112, 0.278], [6.484, 7.528, 3.433], [8.106, 2.589, 12.423], [12.97, 8.398, 2.795], [5.814, 14.216, 14.354], [1.591, 9.894, 7.782], [4.422, 13.653, 3.554], [4.667, 1.406, 10.763], [1.505, 9.881, 11.765], [5.675, 6.434, 14.086], [10.805, 11.467, 3.234], [12.375, 14.437, 12.422], [14.46, 13.341, 9.061], [2.529, 2.024, 1.344], [4.648, 8.302, 7.279]]}}, "notes_on_the_results": {"why_null": "Values of youngs_modulus_gpa, bulk_modulus_gpa and shear_modulus_gpa that aren't known to be sound are left out."}, "run_times": ["melt and quench on a learned NEP in LAMMPS, and an anneal on PET-MAD-S 1.6, 6 runs (100 atoms): 1,172 to 1,862 s each on 4 vCPUs (AMD EPYC).", "r²SCAN+rVV10 relaxation in our DFT code, 6 runs (100 atoms): 55 to 190 s each on 8 vCPUs (AMD EPYC).", "r²SCAN optical spectrum and HSE06 levels in our DFT code, 6 runs (100 atoms): 112 to 236 s each on 16 vCPUs (AMD EPYC)."]}